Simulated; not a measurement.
{"formula": "BaMg2Bi2", "space_group": "P-3m1", "property": "point defect", "of": {"defect": "K on Ba's site"}, "method": {"name": "HSE06 supercell at one k-point, with the atoms held where r²SCAN+rVV10 left them after a search in PBEsol, and corrected for its size", "program": "VASP 6.6.1, with our DFT code for the band gap and the permittivities, and pydefect 0.10.1 for the correction", "known_error": "Only two deep acceptors' levels were checked, which were 0.06 and 0.13 eV deeper than measured."}, "notes": ["Charges from +1 to −1 were calculated, in a supercell of 50 atoms whose images lie 11.8 Å apart. There, at one mean-value k-point, away from Γ, VASP relaxed six defect structures with PBEsol, and then, with r²SCAN+rVV10, the best at each charge that the defect held. A relaxation stops, often at its first step in the second functional, once it is predicted to gain under 4 meV more in the first or 8 meV in the second, and that gain is counted. One that runs out of steps may have up to 50 meV left. The size correction (after Kumagai and Oba) uses a static permittivity of 15.5 to 17.2 by axis.", "Only the nearest neighbours are listed, so longer bonds may be left out.", "A shallow level's depth isn't the hybrid's own, since the model takes its mass and permittivity from the study in r²SCAN.", "The remaining notes are on the crystal's structure and ground state.", "The ground state's two gaps alone don't show whether spin–orbit coupling has inverted the bands.", "Without spin–orbit coupling, the gap in r²SCAN+rVV10 of a compound of Pb, Bi or Po can be far wider than the real one, as it is in PbTe and Bi₂Te₃.", "With spin–orbit coupling a gap in r²SCAN+rVV10 is usually too narrow, unless the bands are inverted, so it needn't be nearer the real one than the gap without."], "caution": "Some of these results are doubtful; see the notes after them.", "structure": {"cell": {"a": 4.864, "c": 8.247}, "sites": [["Ba", "1a", 0, 0, 0], ["Mg", "2d", "1/3", "2/3", 0.3778], ["Bi", "2d", "1/3", "2/3", 0.7357]], "relaxed_in": "r²SCAN+rVV10", "starting_structure": "a measured one from the Crystallography Open Database"}, "values": {"host_band_gap_eV": 1.12, "stable_charges": [0, -1], "transition_levels": [{"charges": "0/-1", "above_valence_band_eV": 0.02, "below_conduction_band_eV": 1.1, "kind": "shallow acceptor"}]}, "ground_state": {"method": "r²SCAN+rVV10", "program": "our DFT code", "energy_above_hull_meV_per_atom": 0, "magnetic_order": "none"}, "notes_on_the_results": {"notes": ["VASP then ran HSE06 on two of the defect's structures and on the perfect cell, with the atoms held. Those are the states that were stable in r²SCAN or might become so, and the hybrid hasn't tested any other charge. The valence-band top is the perfect cell's highest level, moved by r²SCAN's step from its k-point to the true top, and the gap of 1.1 eV is HSE06's by our DFT code. These values leave out spin–orbit coupling, which narrows the ground state's gap by 0.59 eV.", "As the Fermi level rises through the gap, the defect's charge goes from 0 to −1. (0/−1) is shallow: no deeper state of its hole was found, and a hydrogen-like model with a calculated band mass of 0.33 free-electron masses binds it by roughly 0.018 eV. No positive state was found to be stable in the gap.", "Counting from the valence-band top, the study from r²SCAN+rVV10's energies, in the same gap, has (0/−1) shallow, about 0.018 eV from the valence-band top by a hydrogen-like model.", "At a charge of −1, it has 6 Bi at 3.57 Å and 6 Mg at 4.18 Å, where Ba had 6 Bi at 3.56 Å and 6 Mg at 4.19 Å.", "In HSE06 some of the charge is in a band at a charge of 0, so that state is left out.", "These further numbers aren't settled. A state at a charge of 0 isn't counted, since some of the charge is in a band. If it is counted, then by HSE06's own states, at 0 and −1, (0/−1) lies 0.05 eV inside the valence band. The energy of so spread a hole depends on the cell. At its one k-point, the perfect crystal's highest filled level lies 0.25 eV below the valence-band top, and the hole gains up to 0.08 eV by exchange with itself."]}, "run_times": {"this_property": ["Our DFT code, r²SCAN single point, 2 runs (5 atoms): 4 s (75 k-points) and 6 s (288 k-points) on 4 vCPUs (AMD EPYC).", "Our DFT code, r²SCAN single point with band energies, 4 runs (5 atoms): from 5 s (75 k-points, bands at 12 k-points) to 8 s (75 k-points, bands at 68 k-points) on 4 vCPUs (AMD EPYC), summing to 26 s.", "Our DFT code, HSE06 single point with band energies (5 atoms, 144 k-points, bands at 2 k-points): 38 s on 16 vCPUs (AMD EPYC).", "Our DFT code, r²SCAN DFPT Γ-point phonons, permittivity and Born charges with their ground state (5 atoms, 196 k-points, 847-point k-mesh for the density and further k-points of its own for the field's response): 57 s on 16 vCPUs (AMD EPYC).", "pydefect, finite-size charge corrections, 6 runs: 2 to 3 s each on 4 vCPUs, summing to 15 s.", "Its runs, timed or not, include those on the perfect crystal, and the semilocal search for the defect's structures."]}}